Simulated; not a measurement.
{"formula": "TiPt6Cu3", "space_group": "P2_1/m", "property": "plasma frequency and Fermi velocity", "method": {"name": "r²SCAN", "program": "The DFT code and BoltzTraP2 26.3.1", "known_error": "In our tests on 28 metals, its plasma frequencies missed the measured ones by 13% in the median and were mostly too high, most of all in the magnets Fe and FeSn, at 1.7 and 2.6 times the measured."}, "notes": ["BoltzTraP2 interpolated the bands from 11136 irreducible k-points. The sums over the Fermi surface are at 300 K, without spin–orbit coupling. The plasma frequency is Drude's, unscreened. All electrons are taken to have one mean free path λ, which isn't calculated. Correlations that make electrons heavier are left out."], "values": {"plasma_frequency_eV": 3.28, "rms_fermi_velocity_1e5_m_per_s": 3.34, "resistivity_times_mean_free_path_1e-16_ohm_m2": 16.9, "lowest_plasma_frequency_eV": 3.02, "highest_plasma_frequency_eV": 3.63, "resistivity_times_mean_free_path_along_best_axis_1e-16_ohm_m2": 14.1, "resistivity_times_mean_free_path_along_worst_axis_1e-16_ohm_m2": 19.6}, "structure": {"cell": {"a": 8.347, "b": 3.9, "c": 8.748, "beta": 93.4}, "sites": [["Ti", "2e", 0.0643, 0.25, 0.3827], ["Pt", "2e", 0.1462, 0.25, 0.6957], ["Pt", "2e", 0.3662, 0.25, 0.3085], ["Pt", "2e", 0.5439, 0.25, 0.8995], ["Pt", "2e", 0.7478, 0.25, 0.492], ["Pt", "2e", 0.8443, 0.25, 0.793], ["Pt", "2e", 0.9445, 0.25, 0.0981], ["Cu", "2e", 0.2542, 0.25, 0.0013], ["Cu", "2e", 0.4465, 0.25, 0.6045], ["Cu", "2e", 0.6526, 0.25, 0.1937]], "relaxed_in": "r²SCAN", "starting_structure": "a calculated one from the Alexandria database"}, "ground_state": {"method": "r²SCAN", "program": "dft", "energy_above_hull_meV_per_atom": 39, "magnetic_order": "none"}, "notes_on_the_results": {"notes": ["The plasma frequency is 3.63 eV along b, 3.14 at 6° from [101] and 3.02 at 3° from [10−1], with a root mean square of 3.28. On their own k-mesh, these sums have 0.52 states per eV and atom at the Fermi level.", "The resistivity times λ is 14.1 × 10⁻¹⁶ Ω m² along b, 18.0 at 4° from the normal to the ab plane and 19.6 at 4° from a, with a harmonic mean of 16.9."]}, "run_times": {"this_property": ["r²SCAN single point with band energies, 41 runs (20 atoms, 160 k-points): from 41 s (bands at 530 k-points) to 3.5 min (bands at 493 k-points) on 16 vCPUs, summing to 64 min.", "BoltzTraP2, band interpolation and Boltzmann transport, 4 runs (20 atoms, 12 bands): from 3 s (202 irreducible k-points) to 11 s (1,464 irreducible k-points) on 4 vCPUs (AMD EPYC), summing to 22 s.", "BoltzTraP2, band interpolation and Boltzmann transport, 2 runs (20 atoms, 12 bands): 43 s (3,944 irreducible k-points) and 5.9 min (11,136 irreducible k-points) on 32 vCPUs.", "Together these used 21 vCPU-hours."]}}